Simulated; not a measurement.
{"formula": "NaH3Se2O6", "space_group": "P2_1/c", "property": "an insulator's quasiparticle gap, as photoemission measures it", "method": {"name": "G₀W₀, starting from the crystal as relaxed in r²SCAN", "program": "dft", "settings": {"start": "HSE06"}, "as_run": ["G₀W₀ from HSE06, by the DFT code, on the structure that r²SCAN relaxed in the DFT code, with the screening's full dependence on frequency and without spin–orbit coupling or phonons."], "by_quantity": ["band gap, least direct gap: G₀W₀ from HSE06"], "in_general": "One step of many-body perturbation theory corrects a starting functional's band edges for screened exchange and correlation. Excitons, phonons and spin–orbit coupling, which usually lower absorption edges, are left out. Started from r²SCAN it averaged 0.1 eV above 24 simple solids' measured gaps, and started from HSE06 0.3, scattering by 0.2. From r²SCAN, shallow filled d levels left gaps too narrow, by 1.4 eV in CuCl and 0.5 in ZnO, probably partly because our basis is incomplete. The DFT code calculates the quasiparticle levels. Our own scripts extrapolate them in plane waves and k-points, interpolate the corrections onto the crystal's denser bands, and for heavy atoms may estimate spin–orbit coupling from its effect in r²SCAN.", "caveats": ["In the real crystal, each H lies in one of two places at random. Here a third of them lie midway between those places, and the rest in one of them."]}, "notes": ["G₀W₀ from HSE06, by the DFT code, on the structure that r²SCAN relaxed in the DFT code, with the screening's full dependence on frequency and without spin–orbit coupling or phonons."], "caution": "Some of these results are doubtful; see the notes after them.", "structure": {"cell": {"a": 5.804, "b": 4.853, "c": 11.564, "beta": 118.19}, "sites": [["Na", "2a", 0, 0, 0], ["H", "2b", 0.5, 0, 0], ["H", "4e", 0.2774, 0.0424, 0.6653], ["Se", "4e", 0.3274, 0.6195, 0.832], ["O", "4e", 0.1463, 0.7089, 0.1936], ["O", "4e", 0.332, 0.6741, 0.4531], ["O", "4e", 0.3519, 0.2099, 0.6415]], "relaxed_in": "r²SCAN", "starting_structure": "a calculated one from the Materials Cloud three-dimensional crystals database, as copied in the data set Massive Atomic Diversity"}, "values": {"band_gap_by_G₀W₀_from_HSE06_in_eV": 7.78, "least_direct_gap_by_G₀W₀_from_HSE06_in_eV": 7.94, "excess_of_the_least_direct_gap_over_the_band_gap_by_G₀W₀_from_HSE06_in_eV": 0.16}, "notes_on_the_results": {"notes": ["Band gap by G₀W₀: 7.78 eV, indirect, from the zone-boundary point k = (0, 0.5, 0.5) to a point near k = (0.5, 0.19, 0). The least direct gap is 7.94 eV, at a point near k = (0.5, 0.24, 0). Here k is in the reciprocal axes of the conventional cell.", "In HSE06, G₀W₀'s two edge states lie 5.81 eV apart. With bare exact exchange in place of HSE06's exchange and correlation they would lie 13.5 eV apart, so screening takes back 5.8 eV. The quasiparticles' weights Z are 0.82 at the top and 0.85 at the bottom.", "Convergence: 18 k-points, with the screening and the empty bands cut off at 100 eV, give an unconverged 7.43 eV. Extrapolating the mesh, from 8 and 18 points, changes that by +0.04 eV. Extrapolating the basis, by runs with harder PAW files and cutoffs of up to 260 eV on a coarser mesh, from r²SCAN, and by a remainder that is fitted to higher cutoffs in small cells, changes it by +0.31 eV. An edge lies between the mesh's points, where the correction is interpolated. The numerical error is about ±0.09 eV, mostly from the basis.", "Spin–orbit coupling changes r²SCAN's gap by under 0.02 eV."], "on_the_method": {"caveats": ["An edge lies between the mesh's points, where the correction is interpolated. The numerical error is about ±0.09 eV, mostly from the basis."], "uncertainty_of_the_calculation": {"band gap": "0.09 eV"}}}, "run_times": {"this_calculation": ["G₀W₀@HSE06 quasiparticle energies with their ground state (24 atoms, 8 k-points, 732 bands, 100 eV screening cutoff): 76 s on 4 vCPUs (AMD EPYC).", "G₀W₀@HSE06 quasiparticle energies with their ground state (24 atoms, 18 k-points, 732 bands, 100 eV screening cutoff): 29 s on 16 vCPUs (AMD EPYC).", "G₀W₀@r²SCAN quasiparticle energies with their ground state, 3 runs (24 atoms, 2 k-points): from 14 s (732 bands, 100 eV screening cutoff) to 44 s (1,462 bands, 165 eV screening cutoff) on 4 vCPUs (AMD EPYC), summing to 80 s.", "G₀W₀@r²SCAN quasiparticle energies with their ground state (24 atoms, 2 k-points, 2,813 bands, 260 eV screening cutoff): 29 s on 16 vCPUs (AMD EPYC).", "r²SCAN single point with band energies, 2 runs (24 atoms, 36 k-points): 9 s (bands at 1 k-point) and 10 s (bands at 7 k-points) on 4 vCPUs (AMD EPYC).", "r²SCAN+SOC single point with band energies (24 atoms, 36 k-points, with a search for the band edges over many further k-points): 29 s on 16 vCPUs (AMD EPYC).", "Together these used 35 vCPU-minutes."]}}